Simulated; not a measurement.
{"formula": "Ni2Si", "space_group": "Pnma", "property": "dilute substitutional solute", "of": {"solute": "Sb"}, "method": {"name": "r²SCAN supercell, relaxed in a fixed cell and corrected for its strain", "program": "dft", "known_error": "In pure non-magnetic metals, plain r²SCAN missed 22 measured heats of solution by 0.13 eV on average and up to 0.5, 32 changes of volume by 0.6 Å³ and up to 3.8, with transition metals' the worst, and 18 bindings with a vacancy by 0.07 eV and up to 0.2, and all three heats at saturation were 0.3 to 0.7 eV too high; no compound was checked."}, "notes": ["One atom of Sb took the place of one of Si or Ni in a supercell of 72 atoms that repeats every 9.3 Å, and the atoms were relaxed in the fixed cell. Each of three unlike sites was calculated.", "No site between the atoms was calculated. Each relaxation kept its starting symmetry, so a lower form with less would have been missed. Zero-point motion and the entropy of vibrations are left out.", "An element's sites are numbered in the order in which the structure lists them."], "caution": "Some of these results are doubtful; see the notes after them.", "values": {"replaces": "Si", "heat_of_solution_from_its_element_eV": 0.91, "chemical_potential_of_the_replaced_atom_for_that_heat_from_its_element_eV": -1.27, "heat_of_solution_at_saturation_eV": 1.26, "change_of_volume_Å3_per_solute_atom": 9.8}, "structure": {"cell": {"a": 4.935, "b": 3.698, "c": 7.006}, "sites": [["Ni", "4c", 0.042, 0.25, 0.2058], ["Ni", "4c", 0.1707, 0.25, 0.56], ["Si", "4c", 0.2102, 0.25, 0.8857]], "relaxed_in": "r²SCAN", "starting_structure": "a measured one from the Crystallography Open Database"}, "ground_state": {"method": "r²SCAN", "program": "dft", "energy_above_hull_meV_per_atom": 0, "magnetic_order": "none"}, "notes_on_the_results": {"notes": ["Its heat of solution on Si is 0.91 eV, counted from rhombohedral Sb (space group R-3m). That is for the growth of the host that favours the solute most, with a chemical potential, counted from the element at 0 K, of −1.27 eV for Si, in equilibrium with solid Ni₃Si from the Materials Project. It would be 3.69 eV on Ni1 and 3.94 eV on Ni2, in the growth that favours each. At saturation the heat on Si is 1.26 eV, with chemical potentials, counted from the elements at 0 K, of −0.35 eV for Sb and −1.27 eV for Si, in equilibrium with solid NiSb from the Materials Project and solid Ni₃Si from the Materials Project. The higher that is, the less dissolves.", "Relaxing moves the nearest atoms: 10 Ni by 0.03 to 0.17 Å outwards. By the cell's stress and the host's bulk modulus, each atom of Sb would swell the crystal by 9.8 Å³, or 92% of a mean atom's volume. For the fixed cell's strain, 0.06 eV has been taken off its energy there. For so large a misfit, larger cells changed the heats by up to 0.2 eV in our tests. No moment was put on the solute."]}, "run_times": {"this_property": ["Choice of a supercell: 2 s on 16 vCPUs (Intel Xeon).", "r²SCAN single point, 9 runs: from 42 s (12 atoms, 1,152 k-points) to 7.7 min (72 atoms, 192 k-points) on 16 vCPUs, summing to 29 min.", "r²SCAN relaxation in a fixed cell, 6 runs (72 atoms, 24 k-points): from 91 s (4 steps) to 2.4 min (5 steps) on 16 vCPUs (AMD EPYC), summing to 11 min.", "Together these used 11 vCPU-hours.", "Its runs, timed or not, include those on the perfect crystal, but not any shared ones behind its elements' energies and its competing phases."]}}